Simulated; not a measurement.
{"formula": "(O2)PdF5", "space_group": "P1", "property": "surface energy and work function", "of": {"face": "(0 1 -1)", "terminations": ["2 O (out of O2Pd), with F at 1.26 Å and F at 2.36 Å beneath it as cut", "F, with F at 1.09 Å, Pd (out of O2Pd) at 1.80 Å and F at 2.00 Å beneath it as cut"]}, "method": {"name": "r²SCAN+rVV10 on a slab", "program": "dft", "known_error": "In our r²SCAN tests on four faces of Fe and Ni, work functions were 0.25 to 1.0 eV too low, and Fe's mean surface energy matched measurement; other magnets' are untested."}, "notes": ["The slab was started in the crystal's magnetic order, and no other was tried at the face.", "The surface stress is rough: in our test on one face of a metal, it went from 0.8 to 1.9 N/m with the mesh and the thickness.", "Layers, chains or molecules can stay where the learned potential left them, with forces under the limit, so the outer atoms' moves are unsure.", "The moments are sizes, for each element's outermost atoms, however deep those lie. Each is within a sphere whose radius is about 0.4 of its atom's shortest bond, so a change in that bond at the face changes the value by that alone.", "The cut isn't flat, but goes round some atoms.", "The cut breaks no bond between nearest neighbours.", "The slab's two sides differ, so its energy and stress are their means, and any pair of numbers is in the order of the terminations.", "The slab is bare and stoichiometric. A learned potential (PET-OMat) chose its cut and starting positions, from which r²SCAN+rVV10 relaxed it, with its middle held. A reconstruction may have been missed, and no other thickness was tried.", "The remaining notes are on the crystal's structure and ground state.", "r²SCAN+rVV10 can give a metal moments that are too large, or that the real one lacks, and can choose the wrong order."], "caution": "Some of these results are doubtful; see the notes after them.", "values": {"mean_surface_energy_J_per_m2": 0.34, "work_function_eV": [7.36, 9.76], "mean_tensile_surface_stress_averaged_over_directions_N_per_m": -0.2, "outer_atoms_move_out_from_slab_middle_A": [{"O": {"least": -0.38, "greatest": 0.6}}, {"F": -0.06}], "moment_within_spheres_of_topmost_atoms_μB": [{"O": 0.51}, {"O": 0.33}], "their_moment_within_spheres_in_the_crystal_μB": [{"O": 0.33}, {"O": 0.33}]}, "structure": {"cell": {"a": 3.874, "b": 4.838, "c": 6.399, "alpha": 69.34, "beta": 72.41, "gamma": 66.64}, "sites": [["Pd", "1a", 0, 0, 0], ["O", "1a", 0.2206, 0.5025, 0.4955], ["O", "1a", 0.5139, 0.5071, 0.4951], ["F", "1a", 0.1412, 0.5672, 0.1495], ["F", "1a", 0.1803, 0.9358, 0.7062], ["F", "1a", 0.495, -0.027, 0.0373], ["F", "1a", 0.8214, 0.0658, 0.2938], ["F", "1a", 0.8602, 0.4312, 0.8488]], "relaxed_in": "r²SCAN+rVV10", "starting_structure": "a calculated one from the Alexandria database", "slab": {"atoms": 32, "thickness_A": 12.4, "surface_cell": {"a": 3.87, "b": 8.45, "gamma": 89.9}}}, "ground_state": {"method": "r²SCAN+rVV10", "program": "dft", "energy_above_hull_meV_per_atom": 0, "magnetic_order": "ferromagnetic", "kind_of_order_is_decided_in_this_method": false}, "notes_on_the_results": {"notes": ["The work function lies outside the usual range, so it may be wrong.", "Relaxing moves O atoms by up to 1.1 Å, so the values are of a face that has rearranged, and may no longer end as it was cut.", "Another cut of this face gives 0.23 J/m², as the mean of its two sides.", "The remaining notes are on the crystal's structure and ground state.", "The magnetic order is undecided, since the lowest states are too close to rank with confidence.", "The crystal's O₂ or O₃ groups have unpaired electrons, which r²SCAN+rVV10 spreads into a band. The superoxides of K, Rb and Cs are really insulators (Kováčik et al., 2012, arXiv:1206.1423), and this crystal may well be one too."]}, "run_times": {"this_property": ["The learned potential PET-OMat, first guess at the structure, which DFT may not use (8 atoms): 12 s on 4 vCPUs (AMD EPYC).", "The learned potential PET-OMat, screening and relaxations of candidate slabs, 4 runs (at most 96 atoms): from 1.9 min (1 face) to 6.8 min (13 faces) on 16 vCPUs (AMD EPYC), summing to 15 min.", "r²SCAN+rVV10 relaxation in a fixed cell, 5 runs (spin-polarised, cell with vacuum): from 48 s (24 atoms, 60 k-points, 7 steps) to 13 min (32 atoms, 50 k-points, 16 steps) on 16 vCPUs, summing to 32 min.", "r²SCAN+rVV10 single point, 8 runs (spin-polarised): from 46 s (8 atoms, 2,310 k-points) to 11 min (48 atoms, 70 k-points, cell with vacuum) on 16 vCPUs, summing to 31 min.", "Together these used 21 vCPU-hours.", "These runs were for 5 cuts of its faces together."]}}